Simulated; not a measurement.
{"formula": "Al2O3", "space_group": "Pna2_1", "property": "electronic permittivity and Born charges", "method": {"name": "HSE06 perturbation theory, with the ions held, on the structure from r²SCAN", "program": "dft", "known_error": "In our tests of HSE06 on 19 crystals without moments, the electronic permittivity was typically 2% from the measured one, and at worst 35% too low."}, "notes": ["Those differ slightly, which adds to the error of any difference between the runs, and can by itself fail a check.", "The indices and the reflectance, at normal incidence, hold well below the gap and above the vibrations, and the polarisability is by Clausius and Mossotti's relation. A single permittivity is a mean over directions, and the single index and the reflectance follow from the mean electronic permittivity. The principal indices are listed lowest first, and the birefringence is their spread.", "Tensors have x along a and y in the plane of a and b, and a Born tensor is that of the atom at its site's listed position, with a row for each direction of the field. An element's sites are numbered in the structure's order.", "The structure's stability wasn't tested in HSE06.", "The remaining notes are on the crystal's structure and ground state.", "A real form can lie above another if it is made at high pressure or temperature. DFT can also misrank two forms, as r²SCAN puts rutile above anatase, and hcp Co above bcc.", "The gap in r²SCAN is typically 20 to 30% too narrow, by our tests."], "caution": "Some of these results are doubtful; see the notes after them.", "values": {"electronic_permittivity": 3.0, "refractive_index": 1.73, "principal_refractive_indices": [1.726, 1.733, 1.737], "birefringence": 0.011, "reflectance_below_the_gap": 0.072, "electronic_polarisability_Å3_per_formula_unit": 4.29, "electronic_permittivity_tensor": [[3.02, 0, 0], [0, 3.0, 0], [0, 0, 2.98]], "born_charges_e": [{"site": "Al1", "mean": 3.02, "tensor": [[3.02, -0.08, -0.03], [-0.06, 3.13, -0.06], [-0.07, -0.09, 2.9]]}, {"site": "Al2", "mean": 2.89, "tensor": [[3.09, 0.08, 0.02], [0.08, 2.9, 0.03], [0, 0, 2.69]]}, {"site": "Al3", "mean": 3.02, "tensor": [[3.04, 0.01, 0.03], [-0.06, 2.92, 0.09], [0.06, 0.14, 3.1]]}, {"site": "Al4", "mean": 2.82, "tensor": [[2.75, 0, 0], [-0.03, 2.82, -0.02], [0.01, -0.01, 2.9]]}, {"site": "O1", "mean": -2.07, "tensor": [[-2.2, -0.1, -0.15], [-0.09, -1.96, 0.17], [-0.14, 0.18, -2.06]]}, {"site": "O2", "mean": -1.97, "tensor": [[-1.92, 0.06, 0.06], [0.11, -2.04, -0.07], [0.01, -0.07, -1.94]]}, {"site": "O3", "mean": -1.88, "tensor": [[-1.96, -0.08, 0.16], [-0.07, -1.95, -0.33], [0.16, -0.3, -1.72]]}, {"site": "O4", "mean": -1.94, "tensor": [[-1.97, -0.06, -0.17], [-0.03, -1.97, 0.31], [-0.22, 0.35, -1.88]]}, {"site": "O5", "mean": -1.93, "tensor": [[-1.97, -0.02, 0.17], [-0.01, -1.97, -0.36], [0.19, -0.37, -1.85]]}, {"site": "O6", "mean": -1.97, "tensor": [[-1.87, -0.01, 0.02], [0.01, -1.9, 0.07], [0.02, 0.05, -2.15]]}]}, "measured": ["Measured on Al2O3 (amorphous): electronic permittivity 3.2.", "Measured on Al2O3 (phase not stated): electronic permittivity 3.1.", "Measured on Al2O3 (sapphire, R-3c): electronic permittivity 3.071 (single crystal, extrapolated from visible refractive index, refractive index dispersion).", "Measured on Al2O3 (sapphire): refractive index 1.75 (mean value).", "Measured on Al2O3 (phase not stated): refractive index 1.76 (at 500 nm, bulk).", "Measured on Al2O3 (phase not stated): refractive index 1.76 (at 760 nm).", "Measured on Al2O3 (sapphire, R-3c): size of the birefringence 0.008 (single crystal, at 1053 nm).", "Measured on Al2O3 (corundum, R-3c): size of the birefringence 0.008 (single crystal, visible).", "Measured on Al2O3 (sapphire, R-3c): size of the birefringence 0.0081 (single crystal, at 600 nm)."], "structure": {"cell": {"a": 4.837, "b": 8.312, "c": 8.937}, "sites": [["Al", "4a", 0.1732, 0.0305, 0], ["Al", "4a", 0.1837, 0.66, 0.0098], ["Al", "4a", 0.1861, 0.346, 0.7881], ["Al", "4a", 0.177, 0.3476, 0.2007], ["O", "4a", 0.0204, 0.8243, 0.1288], ["O", "4a", 0.0216, 0.4881, 0.6353], ["O", "4a", 0.0186, 0.1685, 0.1411], ["O", "4a", 0.1567, 0.6686, 0.3742], ["O", "4a", 0.157, 0.999, 0.4054], ["O", "4a", 0.1567, 0.3388, 0.3997]], "relaxed_in": "r²SCAN", "starting_structure": "a measured one from the Crystallography Open Database"}, "ground_state": {"method": "r²SCAN", "program": "dft", "energy_above_hull_meV_per_atom": 25, "magnetic_order": "none"}, "notes_on_the_results": {"notes": ["The field's k-mesh was a little too coarse. So HSE06's response is corrected by two thirds of the change that r²SCAN shows from that mesh to a converged one, since HSE06's electronic permittivity changed by about that share in our tests. Uncorrected, the mean electronic permittivity is 3.00.", "The remaining notes are on the crystal's structure and ground state.", "The crystal lies 25 meV per atom above another structure of this formula, a measured one (COD 2300448) in space group R-3c."]}, "run_times": {"this_property": ["HSE06 single point (40 atoms, 12 k-points): 29 s on 16 vCPUs (AMD EPYC).", "HSE06 DFPT permittivity and Born charges with their ground state (40 atoms, 12 k-points): 13 min on 16 vCPUs (AMD EPYC).", "r²SCAN DFPT permittivity and Born charges with their ground state (40 atoms, 12 k-points): 56 s on 16 vCPUs (AMD EPYC).", "r²SCAN DFPT permittivity and Born charges with their ground state (40 atoms, 24 k-points, further k-points of its own for the field's response): 20 s on 16 vCPUs (AMD EPYC).", "Together these used 3.9 vCPU-hours."]}}